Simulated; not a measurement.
{"formula": "C5H22B11NSn", "space_group": "P-1", "property": "refractive index and optical absorption", "method": {"name": "r²SCAN+rVV10 by independent particles, moved to HSE06's gap, without excitons, local fields, phonons or spin–orbit coupling", "program": "dft", "known_error": "In our tests on three crystals of molecules or rare-gas atoms the refractive index was 6 to 9% too high, partly because their relaxed cells are denser than the measured ones."}, "notes": ["The onsets rest on HSE06's gap, which is too narrow in such crystals, and leave out excitons, which lower a real edge and so take back much of that error, or reverse it. In our two tests, that gap lay 0.3 and 0.4 eV above the measured edge of absorption.", "Coordinates of k are in the reciprocal axes of the conventional cell.", "The remaining notes are on the crystal's structure and ground state.", "In a crystal of molecules, the gap in r²SCAN+rVV10 was typically 35 to 45% narrower than by G₀W₀ in our tests."], "values": {"refractive_index_at_long_wavelengths": 1.83, "electronic_permittivity": 3.33, "refractive_index_at_589_nm": 1.86, "refractive_index_at_589_nm_by_polarisation": {"at 54° from c": 1.79, "at 33° from b": 1.85, "at 38° from c": 1.94}, "birefringence_at_long_wavelengths": 0.124, "birefringence_at_589_nm": 0.142, "abbe_number": 32, "onset_of_direct_absorption_at_1_per_μm_eV": 4.58, "onset_above_band_gap_eV": 0.06, "onset_of_direct_absorption_at_10_per_μm_eV": 4.71, "direct_absorption_at_589_nm_per_μm": 0, "efficiency_of_an_ideal_solar_cell_0.5_μm_thick_by_direct_absorption_percent": 0.0}, "structure": {"cell": {"a": 7.001, "b": 9.484, "c": 11.275, "alpha": 86.33, "beta": 87.89, "gamma": 70.28}, "sites": [["N", "2i", 0.0985, 0.1189, 0.2039], ["H", "2i", 0.0431, 0.5896, 0.8776], ["H", "2i", 0.0359, 0.8392, 0.0885], ["H", "2i", 0.0977, 0.1115, 0.657], ["H", "2i", 0.0858, 0.3429, -0.0125], ["H", "2i", 0.0922, 0.5739, 0.2631], ["H", "2i", 0.117, 0.8646, 0.6618], ["H", "2i", 0.1188, 0.6904, 0.7273], ["H", "2i", 0.1274, 0.2453, 0.4653], ["H", "2i", 0.2142, 0.4005, 0.0942], ["H", "2i", 0.1786, 0.4044, 0.393], ["H", "2i", 0.19, 0.651, 0.4986], ["H", "2i", 0.2018, 0.9851, 0.465], ["H", "2i", 0.2504, 0.9207, 0.8518], ["H", "2i", 0.2612, 0.7421, 0.9143], ["H", "2i", 0.2475, 0.3478, 0.812], ["H", "2i", 0.3397, 0.2168, 0.3649], ["H", "2i", 0.3334, 0.1224, 0.0972], ["H", "2i", 0.4175, 0.7551, 0.7905], ["H", "2i", 0.4255, 0.5702, 0.0823], ["H", "2i", 0.4354, 0.8886, 0.0508], ["H", "2i", 0.4556, 0.013, 0.7254], ["H", "2i", 0.4746, 0.5552, 0.6719], ["Sn", "2i", 0.4323, 0.2858, 0.5717], ["B", "2i", 0.0779, 0.8394, 0.3166], ["B", "2i", 0.1571, 0.8083, 0.1659], ["B", "2i", 0.1907, 0.654, 0.2693], ["B", "2i", 0.206, 0.9514, 0.24], ["B", "2i", 0.248, 0.7001, 0.4096], ["B", "2i", 0.2565, 0.8954, 0.3905], ["B", "2i", 0.3863, 0.6522, 0.1625], ["B", "2i", 0.3939, 0.838, 0.144], ["B", "2i", 0.4171, 0.3009, 0.7744], ["B", "2i", 0.4485, 0.5767, 0.3086], ["B", "2i", 0.4628, 0.895, 0.2771], ["C", "2i", 0.1018, 0.3453, 0.0836], ["C", "2i", 0.1061, 0.8047, 0.7461], ["C", "2i", 0.1841, 0.1887, 0.1299], ["C", "2i", 0.243, 0.2899, 0.4297], ["C", "2i", 0.2682, 0.8061, 0.8314]], "relaxed_in": "r²SCAN+rVV10", "starting_structure": "a measured one from the Crystallography Open Database"}, "ground_state": {"method": "r²SCAN+rVV10", "program": "dft", "energy_above_hull_meV_per_atom": 126, "magnetic_order": "none"}, "notes_on_the_results": {"notes": ["Every transition is moved up by 0.85 eV, which makes the least direct gap 4.55 eV, as in HSE06. The band gap in HSE06 is 4.52 eV, and without phonons nothing is absorbed between the two.", "The transition across r²SCAN+rVV10's least direct gap, at a point near k = (0, 0.5, 0.33), is weak: its Kane energy 2|p|²/m is 0.03 eV, as a mean over polarisations. That is summed over the 2 transitions within about 0.03 eV of the lowest. The first transition at that point whose mean Kane energy is 1 eV or more lies 2.23 eV higher.", "Some polarisation reaches 1 per μm at 4.56 eV, and at 4.66 eV all of them do, a spread of 0.10 eV. The first polarisation lies at 26° from b and the last at 25° from a, 78° apart.", "Up to 12 eV, the mean ε₂, smoothed by 0.1 eV, has 6 peaks, of which the lowest in energy and the most prominent are 0.67 at 4.8 eV, 7.2 at 6.9 eV, 5.4 at 7.6 eV and 4.0 at 10.4 eV.", "The remaining notes are on the crystal's structure and ground state.", "Its volume ends 5% smaller than in the measured structure from which it began. The calculation leaves out thermal and zero-point expansion."]}, "run_times": {"this_property": ["HSE06 single point with band energies (80 atoms, 12 k-points, bands at 7 k-points): 45 s on 32 vCPUs (Intel Xeon).", "r²SCAN+rVV10 single point with independent-particle optics (80 atoms, 24 k-points, 274 bands, k·p interpolation between the k-points): 31 s on 16 vCPUs (AMD EPYC).", "r²SCAN+rVV10 single point with independent-particle optics (80 atoms, 24 k-points, 1 k-point for the optics, 116 empty bands): 39 s on 16 vCPUs (AMD EPYC).", "Together these used 43 vCPU-minutes."]}}